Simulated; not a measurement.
{"formula": "Rb2CoF4", "space_group": "I4/mmm", "property": "magnetic ground state among collinear orders", "method": {"name": "r²SCAN+U (U = 2.3 eV on Co)", "program": "dft", "known_error": "On oxides and halides with a U in our tests, it told rightly whether a magnet has a net moment or is an antiferromagnet in 158 of 184, missed measured ordered moments by 0.3 μB on average, and gave an order to 10 of 11 that really have none. Its competing phases and elements may have used one too. Put on one zero, their energies agreed within 0.13 meV per atom in nine of ten, but about one magnetic run in fifty ended in another state."}, "notes": ["The moments are spins alone, and a site's is that within a sphere whose radius is about 0.4 of its atom's shortest bond.", "A label such as F2 counts that element's sites, in the structure's order.", "In our tests on five chlorides and bromides, the gap in r²SCAN with a U was up to 1.5 eV too narrow. We have tested no fluoride, whose gap may be several eV too narrow."], "caution": "Some of these results are doubtful; see the notes after them.", "structure": {"cell": {"a": 4.137, "c": 13.717}, "sites": [["Rb", "4e", 0, 0, 0.3539], ["Co", "2a", 0, 0, 0], ["F", "4c", 0, 0.5, 0], ["F", "4e", 0, 0, 0.148]], "relaxed_in": "r²SCAN+U (U = 2.3 eV on Co)", "starting_structure": "a calculated one from the Materials Project"}, "values": {"magnetic_order": "antiferromagnetic", "kind_of_order_is_decided_in_this_method": true, "net_moment_μB_per_formula_unit": 0.0, "site_moments_μB": {"Co": [2.63, -2.63], "F2": [0.03, -0.03]}, "list_of_orders": [{"order": "the ground state's order (spins opposed in all of the Co–Co pairs at 4.14 Å and half at 7.46 Å)", "energy_meV_per_magnetic_atom": -31}, {"order": "spins opposed in half of the Co–Co pairs at 4.14 Å and half at 7.46 Å", "energy_meV_per_magnetic_atom": -15.9}, {"order": "parallel spins", "energy_meV_per_magnetic_atom": 0}, {"order": "spins opposed in none of the Co–Co pairs at 4.14 Å and all at 7.46 Å", "energy_meV_per_magnetic_atom": 0.0}]}, "measured": ["The measured magnetic order is antiferromagnetic, from the magnetic properties, at low temperature (Breed et al., Physica, 1969).", "A real order can be non-collinear, or repeat over a longer distance than any of the few arrangements that are calculated."], "ground_state": {"method": "r²SCAN+U", "program": "dft", "energy_above_hull_meV_per_atom": 0}, "notes_on_the_results": {"notes": ["By their coarse meshes of k-points, the list's energies can be several meV off.", "Spins are opposed in all of the Co–Co pairs at 4.14 Å and in none at 5.85 Å. The spins form alternating (1 −1 0) layers, 2.9 Å apart. In the usual tetragonal axes of the undistorted crystal, they are (110) layers. The pairs that F bridges at over 140° are Co–F–Co at 4.14 Å (180°), all opposed.", "This is the lowest state found from five collinear starts. The list's distances and energies, per Co, are from rougher runs with fewer k-points, on the structure relaxed from parallel spins. With the two compared states relaxed and with the full k-points, this state lies 31 meV per Co below parallel spins. The list leaves out the state without moments, which lies at +2390.", "The electrons with a U may settle in several states, and this is the lowest that a search found in this cell. The orbitals with a U have less symmetry than the starting structure, and the atoms were free to follow. A run that starts from free atoms' orbitals, with high parallel spins, ends instead in a metal. That lies 130 meV per atom above the lowest state that a search of the orbitals finds, with both on a starting guess that a learned potential had relaxed and DFT hadn't."]}}